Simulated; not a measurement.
{"formula": "SrAl4", "space_group": "I4/mmm", "property": "dilute substitutional solute", "of": {"solute": "Ru"}, "method": {"name": "r²SCAN supercell, relaxed in a fixed cell and corrected for its strain", "program": "dft", "known_error": "In pure non-magnetic metals, plain r²SCAN missed 22 measured heats of solution by 0.13 eV on average and up to 0.5, 32 changes of volume by 0.6 Å³ and up to 3.8, with transition metals' the worst, and 18 bindings with a vacancy by 0.07 eV and up to 0.2, and all three heats at saturation were 0.3 to 0.7 eV too high; no compound was checked."}, "notes": ["One atom of Ru took the place of one of Al or Sr in a supercell of 50 atoms that repeats every 10.0 Å, and the atoms were relaxed in the fixed cell. Each of three unlike sites was calculated.", "Only the kinds of vacancy beside the solute were calculated, and the host's commonest may be another.", "An element's sites are numbered in the order in which the structure lists them."], "structure": {"cell": {"a": 4.455, "c": 11.208}, "sites": [["Sr", "2a", 0, 0, 0], ["Al", "4d", 0, 0.5, 0.25], ["Al", "4e", 0, 0, 0.3833]], "relaxed_in": "r²SCAN", "starting_structure": "a calculated one from the Materials Project"}, "values": {"replaces": "Al", "site": ["Al", "4d", 0, 0.5, 0.25], "heat_of_solution_from_its_element_eV": -0.94, "chemical_potential_of_the_replaced_atom_for_that_heat_from_its_element_eV": -0.2, "heat_of_solution_at_saturation_eV": 0.97, "change_of_volume_Å3_per_solute_atom": -13.1, "strongest_binding_with_a_neighbouring_vacancy_eV": 0.01, "that_vacancy_is_of": "Al"}, "ground_state": {"method": "r²SCAN", "program": "dft", "energy_above_hull_meV_per_atom": 0, "magnetic_order": "none"}, "notes_on_the_results": {"notes": ["Its heat of solution on Al1 is −0.94 eV, counted from hcp Ru (space group P6_3/mmc), so dissolving it gives off heat. That is for the growth of the host that favours the solute most, with a chemical potential, counted from the element at 0 K, of −0.20 eV for Al, in equilibrium with solid SrAl₂ from the Materials Project. The heat would be −0.73 eV on Al2 and 1.79 eV on Sr, in the growth that favours each. So those differences needn't be site preferences. The Ru prefers the site of Al1 to that of Sr by 3.54 eV where the host is grown poorest in Al, and the site of Al1 to that of Sr by 2.53 eV where it is poorest in Sr. At saturation the heat on Al1 is 0.97 eV, with chemical potentials, counted from the elements at 0 K, of −1.90 eV for Ru and −0.20 eV for Al, in equilibrium with solid RuAl₂ from the Materials Project and solid SrAl₂ from the Materials Project. The higher the heat at saturation, the less dissolves.", "With the Ru on Al1, relaxing moves the nearest atoms: 8 Al by 0.17 Å inwards. The Ru stays on the site, and as nearest neighbours has 8 Al at 2.51 to 2.99 Å. By the cell's stress and the host's bulk modulus, each atom of Ru would shrink the crystal by 13.1 Å³, or 59% of a mean atom's volume. For the fixed cell's strain, 0.02 eV has been taken off its energy there. The Ru has next to no moment.", "On Al2 the Ru would change the volume by −7.8 Å³, and has 5 Al at 2.45 to 2.48 Å. On Sr it would change the volume by −9.0 Å³, ends 1.64 Å off the site, and has 6 Al at 2.58 to 2.73 Å and 1 Sr at 2.99 Å.", "Its binding energy with a vacancy of Al1 at 3.15 Å is 0.01 eV, which is too little to tell from none. There the Ru, which is on Al1, moves 0.21 Å away from the empty site. That is counted from the solute and the vacancy in cells of their own, with every cell corrected for its strain. A lone vacancy takes 0.88 eV on Al2 and 0.92 eV on Al1, in the growth for which the heat of solution is given. In the cell that gives the binding of 0.01 eV, one Al lies 6.4 Å away, about as far as the supercell reaches, yet its bond to one Al, which is 5.6 Å from the defect, goes from 3.11 to 2.97 Å. So the distortion may be that of the defect and its copies together, and a lone one's may differ.", "With a vacancy of Al2 at 2.68 Å, one Al moves over half way into the empty site, and the cell lies 0.03 eV above the two apart. That can part into other defects than those two, so it isn't counted as a binding, though it may be bound.", "No site between the atoms was calculated. Each cell was relaxed again after the Ru, or a lone vacancy's neighbour, had been pushed 0.3 Å off its place, so that no symmetry could hold it. That lowered the cell's energy by 2.34 eV for the lone Ru on Sr, and the results above are for that form. A lower form may still have been missed. Zero-point motion and the entropy of vibrations are left out."]}, "run_times": {"this_property": ["Choice of a supercell: 3 s on 16 vCPUs (AMD EPYC).", "r²SCAN single point (5 atoms, 1,440 k-points): 14 s on 16 vCPUs (AMD EPYC).", "r²SCAN single point, 19 runs: from 13 s (5 atoms, 1,440 k-points) to 4.0 min (50 atoms, 144 k-points, spin-polarised) on 16 vCPUs (AMD EPYC), summing to 37 min.", "r²SCAN relaxation in a fixed cell, 24 runs (18 k-points): from 22 s (50 atoms, 4 steps) to 5.1 min (50 atoms, spin-polarised, 16 steps) on 16 vCPUs (AMD EPYC), summing to 25 min.", "Together these used 16 vCPU-hours.", "Its runs, timed or not, include those on the perfect crystal, but not any shared ones behind its elements' energies and its competing phases."]}}